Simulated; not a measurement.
{"formula": "Sr2FeVO6", "space_group": "P4/mmm", "property": "magnetocrystalline anisotropy and orbital moments", "method": {"name": "r²SCAN with spin–orbit coupling, by second variation with a local stand-in for r²SCAN's exchange–correlation kernel in the spins' response", "program": "dft", "known_error": "On 20 ferromagnetic metals in our tests, given their measured structures and orders, it had the measured easy direction for 15 and the anisotropy constant within a factor of two for 10, but another order can reverse its sign."}, "notes": ["These values belong to the calculated collinear order, which may well not be the real one, and another order would have others.", "The finest k-mesh has 1,960 points, with 132 empty bands and a smearing of 0.1 eV.", "In the calculated order, spins are opposed in all of the Fe–Fe pairs at 3.86 Å and in none at 5.46 Å. The real crystal's pattern can be another.", "An element's sites are numbered as they come in the structure.", "The remaining notes are on the crystal's structure and ground state.", "r²SCAN+U can choose the wrong magnetic order, or give one to a crystal that really has none."], "caution": "The crystal's structure or ground state is in some doubt; see the notes after the results.", "structure": {"cell": {"a": 3.863, "c": 7.803}, "sites": [["Sr", "2g", 0, 0, 0.2381], ["Fe", "1c", 0.5, 0.5, 0], ["V", "1d", 0.5, 0.5, 0.5], ["O", "2e", 0, 0.5, 0.5], ["O", "2f", 0, 0.5, 0], ["O", "2h", 0.5, 0.5, 0.2679]], "relaxed_in": "r²SCAN+U (U = 2.5 eV on Fe and 1 eV on V)", "starting_structure": "a calculated one from the Alexandria database"}, "values": {"anisotropy_constant_MJ_per_m3": null}, "ground_state": {"method": "r²SCAN+U", "program": "dft", "energy_above_hull_meV_per_atom": 96, "magnetic_order": "antiferromagnetic"}, "notes_on_the_results": {"notes": ["None of the figures below is given as a value, since it is an oxide or a halide that comes out as a metal, which is often false and then spoils the anisotropy.", "Spin–orbit coupling is added to the collinear state by second variation. In r²SCAN the spin moments within atomic spheres are Fe ±3.61, O3 ±0.07 μB. This calculation leaves out the U, so its moments and gap differ from the ground state's.", "The easy axis comes out as c. Spins at right angles to it, along a, cost 0.264 meV per magnetic atom more, so K = 0.364 MJ/m³, to within about 0.004 from the k-points and their smearing.", "Orbital moments within atomic spheres, in second variation, with the spins along c and then along a, and positive where parallel to the atom's spin: Fe 0.012 and 0.014 μB.", "The remaining notes are on the crystal's structure and ground state.", "The crystal comes out as a metal with its U, which suits insulators: a U favours moments, and an order of charges or orbitals that would open a gap can be missed."]}, "run_times": {"this_property": ["r²SCAN single point with force-theorem magnetic anisotropy, 2 runs (20 atoms, 245 k-points, spin-polarised): 34 s and 2.7 min (1,960-point k-mesh for the non-self-consistent bands) on 16 vCPUs (AMD EPYC).", "pymatgen, Ewald sums of magnetic dipoles: 1 s on 4 vCPUs (AMD EPYC).", "Together these used 52 vCPU-minutes."]}}